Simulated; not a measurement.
{"formula": "ZrTiSn", "space_group": "P-62m", "property": "relaxed structure and formation energy", "method": {"name": "r²SCAN", "program": "dft", "known_error": "On alloys and other crystals with few anions or none in our tests, it missed measured formation enthalpies by 0.05 eV per atom and volumes by 1.5% on average. Its competing phases and elements may have used any of our builds. Put on one zero, their energies agreed within 0.13 meV per atom in nine of ten, but about one magnetic run in fifty ended in another state."}, "notes": ["A learned potential took the relaxation's first steps, and DFT finished it. No distortion of lower symmetry was looked for, except any that an order of spins or orbitals brings, so the crystal may be unstable against one.", "The values with spin–orbit coupling rest on a further run, with no atom moved. All the others leave it out.", "The hull is built from a list of measured and predicted phases of these elements, in the same method. Most of those were relaxed by a learned potential and then loosely by DFT, which in a few left the potential's cell as it was.", "In our tests the cohesive energies of 22 transition metals missed by 0.4 eV per atom on average, and a compound carries its elements' errors in proportion.", "The states at the Fermi level are averaged over about 0.1 eV.", "A label such as Sn1 counts that element's sites, in the structure's order.", "r²SCAN puts grey tin, the reference for Sn, about 0.1 eV per atom too far below white tin, the metal (against the real difference in Mehl et al., arXiv:2010.07168). So a metal's formation energy can be about 0.1 eV too high for each Sn atom, as our fit to measured intermetallics also finds, with a wide scatter. That changes its energy above the hull only where elemental Sn is a competing phase."], "structure": {"cell": {"a": 7.466, "c": 3.893}, "sites": [["Zr", "3f", 0.4037, 0, 0], ["Ti", "3g", 0.7463, 0, 0.5], ["Sn", "1a", 0, 0, 0], ["Sn", "2d", "1/3", "2/3", 0.5]], "relaxed_in": "r²SCAN", "before_relaxation": {"source": "a calculated one from the Open Quantum Materials Database", "space_group": "P-62m", "cell": {"a": 7.482, "c": 3.882}, "sites": [["Zr", "3f", 0.4036, 0, 0], ["Ti", "3g", 0.7446, 0, 0.5], ["Sn", "1a", 0, 0, 0], ["Sn", "2d", "1/3", "2/3", 0.5]]}}, "values": {"formation_energy_eV_per_atom": -0.5, "energy_above_hull_meV_per_atom": 31, "cohesive_energy_eV_per_atom": 5.05, "band_gap_eV": 0.0, "states_at_fermi_level_per_eV_per_atom": 0.63, "unenhanced_sommerfeld_coefficient_mJ_per_K2_per_mol_of_atoms": 1.48, "density_g_per_cm3": 6.83, "volume_Å3_per_atom": 20.88, "magnetic_order": "none", "formation_energy_with_spin_orbit_eV_per_atom": -0.502, "band_gap_with_spin_orbit_eV": 0.0, "states_at_fermi_level_with_spin_orbit_per_eV_per_atom": 0.63, "dimensions_of_bonding": 3, "is_polar": false, "nearest_neighbours_Å": {"Ti–Sn": 2.72, "Zr–Sn": 2.99}, "neighbours": {"Zr": "5 Sn (4 at 2.99 and 1 at 3.01 Å) and 6 Ti (2 at 3.21 and 4 at 3.28 Å)", "Ti": "4 Sn (2 at 2.72 and 2 at 2.83 Å), 6 Zr (2 at 3.21 and 4 at 3.28 Å) and 2 Ti at 3.28 Å", "Sn1": "6 Ti at 2.72 Å and 3 Zr at 3.01 Å", "Sn2": "3 Ti at 2.83 Å and 6 Zr at 2.99 Å"}, "shortest_distances_of_other_pairs_Å": {"Zr–Zr": 3.89, "Sn–Sn": 3.89}, "lowest_mixture_of_other_formulas": [{"formula": "Zr3Ti2Sn3", "space_group": "P6_3/mcm", "share_of_atoms": 0.667, "formation_energy_eV_per_atom": -0.59, "structure_is_by_analogy": true}, {"formula": "ZrTi2Sn", "space_group": "Cmcm", "share_of_atoms": 0.333, "formation_energy_eV_per_atom": -0.413, "structure_is_by_analogy": true}], "energy_above_that_mixture_meV_per_atom": 31}, "notes_on_the_results": {"notes": ["The formation energy is relative to ω-Zr (lower in r²SCAN than its usual form), ω-Ti (lower in r²SCAN than its usual form) and grey Sn.", "Another structure of this formula, one from Alexandria in space group P4/nmm, lies 31 meV per atom below the crystal. That structure has a formation energy of −0.531 eV per atom and 21.1 Å³ per atom, and is listed with 6 atoms in its primitive cell. On its own mesh of k-points, that structure's gap is zero in r²SCAN.", "The relaxed crystal is itself among the listed phases, one from OQMD.", "No lower state came from starting with parallel or opposed spins."]}, "run_times": {"relaxation_and_ground_state": ["The learned potential PET-MAD, first guess at the structure, which DFT may not use (9 atoms): 15 s on 4 vCPUs (Intel Xeon).", "r²SCAN single point, 11 runs: from 8 s (9 atoms, 225 k-points, light settings) to 65 s (9 atoms, 225 k-points, spin-polarised, light settings) on 4 vCPUs (Intel Xeon), summing to 4.5 min.", "r²SCAN single point, 3 runs (18 atoms, spin-polarised, light settings): from 33 s (162 k-points) to 65 s (180 k-points) on 16 vCPUs (Intel Xeon), summing to 2.7 min.", "r²SCAN relaxation (9 atoms, 250 k-points, 6 steps): 25 s on 4 vCPUs (Intel Xeon).", "r²SCAN single point with band energies (9 atoms, 270 k-points, bands at 128 k-points): 13 s on 16 vCPUs (Intel Xeon).", "r²SCAN single point with density of states (9 atoms, 128 k-points, 1,024-point k-mesh for the density of states): 27 s on 4 vCPUs (Intel Xeon).", "r²SCAN+SOC single point with density of states (9 atoms, 128 k-points, 1,024-point k-mesh for the density of states): 31 s on 16 vCPUs (Intel Xeon).", "Together these used 77 vCPU-minutes."]}}